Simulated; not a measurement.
{"formula": "C14H14N2O2S", "space_group": "P-1", "property": "electric field gradients and quadrupole couplings", "method": {"name": "r²SCAN+rVV10", "program": "dft", "known_error": "In our tests on 74 crystals, 83 quadrupole couplings of various elements lay typically 10% from the measured ones, and within 25% four times in five, though small ones can be far off."}, "notes": ["The gradients are for atoms at rest. Vzz is the tensor's principal value of largest size. A coupling is the size of eQVzz/h, for the isotope's tabulated quadrupole moment Q (Stone, IAEA, INDC(NDS)-0833, 2021). A site's number counts its element's sites in the structure's order.", "Our tests had no ²H, and no ¹⁴N in a molecule. Where water or a CH₃, NH₃ or NH₄ group turns, a measured coupling is an average, and can be far smaller.", "The remaining notes are on the crystal's structure and ground state.", "In a crystal of molecules, the gap in r²SCAN+rVV10 was typically 35 to 45% narrower than by G₀W₀ in our tests."], "values": {"sites": {"C1": {"Vzz_1e21_V_per_m2": -3.58, "asymmetry": 0.03}, "C2": {"Vzz_1e21_V_per_m2": 2.09, "asymmetry": 0.34}, "C3": {"Vzz_1e21_V_per_m2": 1.91, "asymmetry": 0.33}, "C4": {"Vzz_1e21_V_per_m2": 3.42, "asymmetry": 0.52}, "C5": {"Vzz_1e21_V_per_m2": -1.17, "asymmetry": 0.43}, "C6": {"Vzz_1e21_V_per_m2": 4.53, "asymmetry": 0.09}, "C7": {"Vzz_1e21_V_per_m2": 3.25, "asymmetry": 0.07}, "C8": {"Vzz_1e21_V_per_m2": 3.03, "asymmetry": 0.03}, "C9": {"Vzz_1e21_V_per_m2": 2.04, "asymmetry": 0.14}, "C10": {"Vzz_1e21_V_per_m2": 2.06, "asymmetry": 0.43}, "C11": {"Vzz_1e21_V_per_m2": 1.72, "asymmetry": 0.62}, "C12": {"Vzz_1e21_V_per_m2": -2.28, "asymmetry": 0.27}, "C13": {"Vzz_1e21_V_per_m2": 2.54, "asymmetry": 0.39}, "C14": {"Vzz_1e21_V_per_m2": -2.37, "asymmetry": 0.13}, "H1": {"Vzz_1e21_V_per_m2": 2.89, "asymmetry": 0.07, "isotope": "2H", "quadrupole_coupling_size_MHz": 0.2, "highest_NQR_line_MHz": 0.153}, "H2": {"Vzz_1e21_V_per_m2": 2.91, "asymmetry": 0.09, "isotope": "2H", "quadrupole_coupling_size_MHz": 0.201, "highest_NQR_line_MHz": 0.155}, "H3": {"Vzz_1e21_V_per_m2": 2.77, "asymmetry": 0.02, "isotope": "2H", "quadrupole_coupling_size_MHz": 0.191, "highest_NQR_line_MHz": 0.145}, "H4": {"Vzz_1e21_V_per_m2": 2.59, "asymmetry": 0.25, "isotope": "2H", "quadrupole_coupling_size_MHz": 0.179, "highest_NQR_line_MHz": 0.145}, "H5": {"Vzz_1e21_V_per_m2": 2.71, "asymmetry": 0.08, "isotope": "2H", "quadrupole_coupling_size_MHz": 0.187, "highest_NQR_line_MHz": 0.144}, "H6": {"Vzz_1e21_V_per_m2": 2.91, "asymmetry": 0.06, "isotope": "2H", "quadrupole_coupling_size_MHz": 0.201, "highest_NQR_line_MHz": 0.154}, "H7": {"Vzz_1e21_V_per_m2": 2.75, "asymmetry": 0.02, "isotope": "2H", "quadrupole_coupling_size_MHz": 0.19, "highest_NQR_line_MHz": 0.144}, "H8": {"Vzz_1e21_V_per_m2": 2.67, "asymmetry": 0.07, "isotope": "2H", "quadrupole_coupling_size_MHz": 0.184, "highest_NQR_line_MHz": 0.142}, "H9": {"Vzz_1e21_V_per_m2": 2.85, "asymmetry": 0.06, "isotope": "2H", "quadrupole_coupling_size_MHz": 0.197, "highest_NQR_line_MHz": 0.151}, "H10": {"Vzz_1e21_V_per_m2": 2.87, "asymmetry": 0.05, "isotope": "2H", "quadrupole_coupling_size_MHz": 0.198, "highest_NQR_line_MHz": 0.151}, "H11": {"Vzz_1e21_V_per_m2": 2.83, "asymmetry": 0.09, "isotope": "2H", "quadrupole_coupling_size_MHz": 0.195, "highest_NQR_line_MHz": 0.151}, "H12": {"Vzz_1e21_V_per_m2": 2.91, "asymmetry": 0.06, "isotope": "2H", "quadrupole_coupling_size_MHz": 0.201, "highest_NQR_line_MHz": 0.154}, "H13": {"Vzz_1e21_V_per_m2": 2.61, "asymmetry": 0.1, "isotope": "2H", "quadrupole_coupling_size_MHz": 0.18, "highest_NQR_line_MHz": 0.14}, "H14": {"Vzz_1e21_V_per_m2": 2.93, "asymmetry": 0.07, "isotope": "2H", "quadrupole_coupling_size_MHz": 0.203, "highest_NQR_line_MHz": 0.155}, "O1": {"Vzz_1e21_V_per_m2": -13.5, "asymmetry": 0.42, "isotope": "17O", "quadrupole_coupling_size_MHz": 8.35, "highest_NQR_line_MHz": 2.43}, "O2": {"Vzz_1e21_V_per_m2": 17.0, "asymmetry": 0.68, "isotope": "17O", "quadrupole_coupling_size_MHz": 10.5, "highest_NQR_line_MHz": 2.93}, "N1": {"Vzz_1e21_V_per_m2": -7.96, "asymmetry": 0.72, "Vzz_axis": "at 89° to the line to its nearest atom, an H", "isotope": "14N", "quadrupole_coupling_size_MHz": 3.93, "highest_NQR_line_MHz": 3.66}, "N2": {"Vzz_1e21_V_per_m2": -10.4, "asymmetry": 0.45, "Vzz_axis": "at 41° to its shortest bond (to C)", "isotope": "14N", "quadrupole_coupling_size_MHz": 5.14, "highest_NQR_line_MHz": 4.43}, "S": {"Vzz_1e21_V_per_m2": 15.5, "asymmetry": 0.4, "isotope": "33S", "quadrupole_coupling_size_MHz": 26.0, "highest_NQR_line_MHz": 13.3}}}, "structure": {"cell": {"a": 6.415, "b": 9.468, "c": 10.622, "alpha": 78.79, "beta": 80.5, "gamma": 85.03}, "sites": [["C", "2i", 0.0016, 0.2581, 0.1602], ["C", "2i", 0.093, 0.1183, 0.1639], ["C", "2i", 0.0872, 0.3551, 0.2195], ["C", "2i", 0.1079, 0.7955, 0.4631], ["C", "2i", 0.2098, 0.6539, 0.4303], ["C", "2i", 0.2762, 0.5723, 0.8959], ["C", "2i", 0.2675, 0.0767, 0.2258], ["C", "2i", 0.2617, 0.3115, 0.2816], ["C", "2i", 0.3356, 0.7122, 0.183], ["C", "2i", 0.3554, 0.1718, 0.2858], ["C", "2i", 0.3776, 0.6891, 0.3132], ["C", "2i", 0.4189, 0.2804, 0.681], ["C", "2i", 0.4623, 0.8793, 0.6506], ["C", "2i", 0.5055, 0.7601, 0.0937], ["H", "2i", 0.0233, 0.0437, 0.1195], ["H", "2i", 0.0177, 0.4638, 0.2172], ["H", "2i", 0.0852, 0.5961, 0.4072], ["H", "2i", 0.1454, 0.9639, 0.5524], ["H", "2i", 0.178, 0.4852, 0.95], ["H", "2i", 0.1843, 0.6972, 0.1564], ["H", "2i", 0.2778, 0.5904, 0.5124], ["H", "2i", 0.3223, 0.5576, 0.7953], ["H", "2i", 0.3378, -0.0318, 0.2283], ["H", "2i", 0.328, 0.3866, 0.3273], ["H", "2i", 0.4168, 0.572, 0.9403], ["H", "2i", 0.3453, 0.2814, 0.5965], ["H", "2i", 0.3983, 0.9891, 0.6572], ["H", "2i", 0.516, 0.788, -0.0106], ["O", "2i", 0.052, 0.1474, 0.5813], ["O", "2i", 0.1689, 0.7094, 0.9018], ["N", "2i", 0.2057, 0.863, 0.5357], ["N", "2i", 0.3781, 0.8004, 0.589], ["S", "2i", 0.2829, 0.2218, 0.8324]], "relaxed_in": "r²SCAN+rVV10", "starting_structure": "a measured one from the Crystallography Open Database"}, "ground_state": {"method": "r²SCAN+rVV10", "program": "dft", "energy_above_hull_meV_per_atom": 237, "magnetic_order": "none"}, "notes_on_the_results": {"notes": ["By Löwdin's projections, N1's p orbital along the axis of Vzz holds 1.56 electrons, and the two across it 1.18 each on average; N2's p orbital along the axis of Vzz holds 1.57 electrons, and the two across it 1.10 each on average. These counts move charge from anions to cations, so they compare only between sites with like neighbours, and to about 0.03 electron. In our tests such counts followed large changes of a gradient, but not always those of about 10%.", "The remaining notes are on the crystal's structure and ground state.", "Its volume ends 8% smaller than in the measured structure from which it began. The calculation leaves out thermal and zero-point expansion."]}, "run_times": {"this_property": ["r²SCAN+rVV10 single point with electric field gradients (66 atoms, 72 k-points): 28 s on 16 vCPUs (AMD EPYC).", "r²SCAN+rVV10 single point (66 atoms, 72 k-points): 43 s on 16 vCPUs (AMD EPYC).", "Together these used 19 vCPU-minutes."]}}